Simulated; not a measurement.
{"formula": "Pd4AuTe", "space_group": "Cmmm", "property": "electric field gradients and quadrupole couplings", "method": {"name": "r²SCAN", "program": "our DFT code", "known_error": "These runs use's own PAW data, which differ from the ground state's."}, "notes": ["The gradients are for atoms at rest. Vzz is the tensor's principal value of largest size. A coupling is the size of eQVzz/h, for the isotope's tabulated quadrupole moment Q (Stone, IAEA, INDC(NDS)-0833, 2021). A site's number counts its element's sites in the structure's order.", "Spin–orbit coupling is left out, which can move the gradients at and beside Au and Te. In our tests it moved some heavy elements' by next to nothing, and Bi's in Bi₂Se₃ by over half."], "caution": "Some of these results are doubtful; see the notes after them.", "structure": {"cell": {"a": 4.827, "b": 8.595, "c": 4.816}, "sites": [["Pd", "4i", 0, 0.3353, 0], ["Pd", "4j", 0, 0.163, 0.5], ["Au", "2a", 0, 0, 0], ["Te", "2c", 0.5, 0, 0.5]], "relaxed_in": "r²SCAN", "starting_structure": "a calculated one from the Alexandria database"}, "values": {"sites": {"Pd1": {"Vzz_1e21_V_per_m2": 4.73, "asymmetry": 0.15, "isotope": "105Pd", "quadrupole_coupling_size_MHz": 75.4, "highest_NQR_line_MHz": 22.5}, "Pd2": {"Vzz_1e21_V_per_m2": 2.87, "asymmetry": 0.85, "isotope": "105Pd", "quadrupole_coupling_size_MHz": 45.9, "highest_NQR_line_MHz": 12.4}, "Au": {"Vzz_1e21_V_per_m2": -10.8, "asymmetry": 0.14, "Vzz_axis": "along b (towards a neighbouring Pd)", "isotope": "197Au", "quadrupole_coupling_size_MHz": 143, "highest_NQR_line_MHz": 71.8}, "Te": {"Vzz_1e21_V_per_m2": -0.88, "asymmetry": 0.79}}}, "ground_state": {"method": "r²SCAN", "program": "our DFT code", "energy_above_hull_meV_per_atom": 51, "magnetic_order": "none"}, "notes_on_the_results": {"notes": ["By Löwdin's projections in our DFT code, Au's d orbitals hold 9.75 electrons, and dxy + dx²−y² − (dxz + dyz)/2 − dz² is 0.00, with z along the axis of Vzz. These counts move charge from anions to cations, so they compare only between sites with like neighbours, and to about 0.03 electron. A positive imbalance makes Vzz more positive, but uneven p orbitals, which aren't counted, often outweigh it.", "The gradient at Pd1 and Pd2 is what is left of large parts that cancel. In our repeats of gradients over 0.3 × 10²¹ V/m² that passed our other checks, our DFT code's and VASP's sizes differed by over a quarter at 3 of 36 sites of Pd.", "The gradient at Au is less sure than the known error says. Those of linear gold(I) were 11 to 38% too small, and those of square-planar gold(III) up to 1.9 mm/s off, most of all where the measured one is near zero.", "At Pd1, Pd2 and Te, a coarser mesh of k-points may change the gradient by up to a quarter, or by 0.04 × 10²¹ V/m² where it is small.", "Where the asymmetry is near 1, Vzz's sign and axis say little.", "The remaining notes are on the crystal's structure and ground state.", "The crystal's relaxation began in space group C2/m with 6 atoms in the primitive cell, and ended within 0.03 Å of the higher symmetry of space group Cmmm."]}, "run_times": {"this_property": ["Our DFT code, r²SCAN single point with electric field gradients (6 atoms, 3,888 k-points): 63 s on 16 vCPUs (Intel Xeon).", "Our DFT code, r²SCAN single point with electric field gradients on a coarser k-mesh as a check (6 atoms, 1,890 k-points): 59 s on 4 vCPUs (Intel Xeon).", "Our DFT code, r²SCAN single point (6 atoms, 800 k-points): 32 s on 4 vCPUs (AMD EPYC).", "Together these used 23 vCPU-minutes."]}}